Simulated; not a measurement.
{"material": "Mo(110) on BN(110) (zinc blende structure)", "family": "metal films on covalent crystals", "design": {"metal": "Mo(110)", "substrate": "cBN(110)"}, "interface": "Mo(110) on BN(110) (zinc blende structure)", "metal_structure": "bcc", "model": "A clean film on a clean face, at 0 K. It is strained to a common cell with at least six of its atoms to a layer, and never to a smaller one or a multiple of that, even where the two lattices match, so it usually meets the face at many different sites. The work of adhesion is the work to part them, or twice the metal's surface energy if that is less. The contact angle follows from it by the Young–Dupré equation.", "method": "r²SCAN+rVV10 with PAW at 450 eV, in the DFT code. The learned potential PET-MAD searched for the face's reconstruction and the film's placing, and DFT relaxed the lowest that it found, with the ceramic's lower half held and the film's outer layers rigid. There is no dipole correction. Each material's crystal and surface energy, and an insulator's band edges, were calculated once beforehand, and aren't among this design's timed runs.", "check_against_measurements": {"summary": "This method failed its check. The work of adhesion was compared with published wetting, mostly read at second hand. Nearly all is of liquid drops, whose works were divided by 0.78, the median ratio of the liquids' measured tensions to the calculated surface energies. On 27 pairs, changes were 0.65 J/m² off, where 0.45 was allowed and predicting none gives 0.61, and the values were 0.7 J/m² too high on average, perhaps because the measured faces were oxidised. Changes of metal on one crystal were 0.44 off, against 0.70, and changes of crystal 0.92, against 0.36. The angle was not scored, and the height and the barrier are unchecked. Only six of the listed crystals were compared, and no film of Sb, Bi or a compound.", "properties": {}}, "work_of_adhesion_J_per_m2": 2.59, "work_to_part_J_per_m2": 2.59, "work_to_part_before_sides_relax_J_per_m2": 3.9, "work_to_part_by_PET_MAD_J_per_m2": 2.05, "given_back_as_sides_relax_J_per_m2": {"film": 0.19, "ceramic": 1.12}, "contact_angle_degrees": 103, "metal_surface_energy_J_per_m2": 3.37, "ceramic_surface_energy_mean_of_both_faces_J_per_m2": 3.31, "first_layer_above_highest_ceramic_atom_angstrom": 1.96, "first_layer_to_nearest_ceramic_atom": {"Mo–B": {"least_angstrom": 2.26, "mean_angstrom": 2.43, "film_atoms": 8, "film_atoms_near_the_least": 6, "near_means_within_angstrom": 0.35}, "Mo–N": {"least_angstrom": 2.13, "mean_angstrom": 2.33, "film_atoms": 8, "film_atoms_near_the_least": 6, "near_means_within_angstrom": 0.35}}, "in_the_top_angstrom_of_a_cell_of_the_bare_face": "1 N and 1 B", "area_angstrom2": 55.2, "film_principal_strains": [0.0301, -0.0416], "angle_as_laid_between_film_shortest_in_plane_bond_and_face_shortest_repeat_degrees": 31.2, "k_mesh": [5, 3, 1], "electron_barrier_with_HSE06_edges_eV": 3.06, "ceramic_HSE06_gap_on_its_mesh_eV": 5.8, "barrier_range_over_the_middle_atoms_eV": 0.26, "barrier_definition": "The bulk's HSE06 conduction edge, lined up on the electrostatic potential at the slab's middle atoms, less the slab's r²SCAN+rVV10 Fermi level. The range is the span of those atoms' line-ups. That span is between single sites of a thin, relaxed slab, and isn't the mean's error. In 173 test designs the innermost atoms alone moved the mean by at most about 0.25 eV.", "bulk_HSE06_and_r2SCAN_edges_seconds_on_16_CPUs": 7, "structure_relaxed_by_PET_MAD": {"cell_angstrom": [[-5.101, 0.0, 0.0], [-2.55, -10.82, 0.0], [0.0, 0.0, 27.33]], "elements": ["B", "B", "B", "B", "B", "B", "N", "N", "N", "N", "N", "N", "B", "B", "B", "B", "B", "B", "N", "N", "N", "N", "N", "N", "B", "B", "B", "B", "B", "B", "N", "N", "N", "N", "N", "N", "B", "B", "B", "B", "B", "B", "N", "N", "N", "N", "N", "N", "B", "B", "B", "B", "B", "B", "N", "N", "N", "N", "N", "N", "B", "B", "B", "B", "B", "B", "N", "N", "N", "N", "N", "N", "B", "B", "B", "B", "B", "B", "N", "N", "N", "N", "N", "N", "Mo", "Mo", "Mo", "Mo", "Mo", "Mo", "Mo", "Mo", "Mo", "Mo", "Mo", "Mo", "Mo", "Mo", "Mo", "Mo", "Mo", "Mo", "Mo", "Mo", "Mo", "Mo", "Mo", "Mo", "Mo", "Mo", "Mo", "Mo", "Mo", "Mo", "Mo", "Mo"], "positions_angstrom": [[-3.825, -5.598, 5.712], [-3.825, -1.991, 5.712], [-6.375, -5.598, 5.712], [-1.275, -1.991, 5.712], [-3.825, -9.204, 5.712], [-6.375, -9.204, 5.712], [-5.1, -6.26, 5.5], [-5.1, -2.654, 5.5], [-2.55, -6.26, 5.5], [-2.55, -2.654, 5.5], [-5.1, -9.867, 5.5], [-2.55, -9.867, 5.5], [-5.1, -7.226, 6.72], [-5.1, -3.619, 6.72], [-2.55, -7.226, 6.72], [-2.55, -3.619, 6.72], [-2.55, -0.013, 6.72], [-5.1, -0.013, 6.72], [-3.825, -4.495, 6.745], [-3.825, -0.888, 6.745], [-1.275, -4.495, 6.745], [-1.275, -0.888, 6.745], [-3.825, -8.102, 6.745], [-6.375, -8.102, 6.745], [-3.825, -5.42, 8.065], [-3.825, -1.813, 8.065], [-6.376, -5.42, 8.065], [-1.275, -1.813, 8.065], [-3.825, -9.027, 8.065], [-6.376, -9.027, 8.065], [-5.1, -6.318, 8.053], [-5.1, -2.712, 8.053], [-2.55, -6.318, 8.053], [-2.55, -2.712, 8.053], [-5.1, -9.925, 8.053], [-2.55, -9.925, 8.053], [-5.101, -7.213, 9.327], [-5.101, -3.607, 9.327], [-2.55, -7.213, 9.327], [-2.55, -3.607, 9.327], [-2.55, 0.0, 9.327], [0.0, 0.0, 9.327], [-3.826, -4.508, 9.327], [-3.826, -0.902, 9.327], [-1.275, -4.508, 9.327], [-1.275, -0.902, 9.327], [-3.826, -8.115, 9.327], [-6.376, -8.115, 9.327], [-3.827, -5.415, 10.594], [-3.821, -1.806, 10.587], [-6.369, -5.415, 10.595], [-1.276, -1.806, 10.585], [-3.825, -9.02, 10.59], [-6.383, -9.017, 10.605], [-5.102, -6.32, 10.613], [-5.099, -2.701, 10.604], [-2.551, -6.31, 10.627], [-2.547, -2.709, 10.596], [-5.102, -9.913, 10.599], [-2.553, -9.918, 10.605], [-5.106, -7.246, 11.899], [-5.087, -3.589, 11.876], [-2.554, -7.223, 11.921], [-2.531, -3.61, 11.886], [-2.559, -0.011, 11.862], [-5.11, -0.023, 11.87], [-3.83, -4.469, 11.888], [-3.82, -0.889, 11.862], [-1.252, -4.489, 11.888], [-1.272, -0.897, 11.863], [-3.828, -8.114, 11.903], [-6.4, -8.11, 11.922], [-3.85, -5.437, 13.046], [-3.765, -1.834, 13.073], [-6.34, -5.459, 13.07], [-1.25, -1.856, 13.063], [-3.869, -9.135, 13.045], [-6.425, -9.111, 13.154], [-5.088, -6.33, 13.133], [-5.041, -2.646, 13.171], [-2.567, -6.212, 13.176], [-2.511, -2.663, 13.078], [-5.14, -9.922, 13.097], [-2.599, -9.957, 13.133], [-9.966, -13.142, 15.165], [-7.626, -11.849, 14.942], [-10.404, -10.524, 15.148], [-11.422, -17.274, 15.066], [-9.259, -15.901, 15.28], [-12.27, -14.568, 15.088], [-10.594, -19.993, 15.145], [-13.587, -18.609, 15.208], [-11.316, -12.527, 17.334], [-9.031, -11.164, 17.336], [-6.783, -9.855, 17.359], [-12.872, -16.57, 17.392], [-10.68, -15.234, 17.356], [-8.43, -13.842, 17.334], [-12.208, -19.275, 17.327], [-9.974, -17.955, 17.389], [-9.839, -13.204, 19.607], [-7.608, -11.851, 19.607], [-10.477, -10.499, 19.607], [-11.433, -17.261, 19.607], [-9.202, -15.909, 19.607], [-12.071, -14.556, 19.607], [-10.796, -19.966, 19.607], [-13.665, -18.614, 19.607], [-11.274, -12.528, 21.83], [-9.042, -11.175, 21.83], [-6.811, -9.822, 21.83], [-12.868, -16.585, 21.83], [-10.636, -15.232, 21.83], [-8.405, -13.88, 21.83], [-12.23, -19.29, 21.83], [-9.999, -17.937, 21.83]]}, "structure_relaxed_by_DFT": {"cell_angstrom": [[-5.101, 0.0, 0.0], [-2.55, -10.82, 0.0], [0.0, 0.0, 27.33]], "elements": ["B", "B", "B", "B", "B", "B", "N", "N", "N", "N", "N", "N", "B", "B", "B", "B", "B", "B", "N", "N", "N", "N", "N", "N", "B", "B", "B", "B", "B", "B", "N", "N", "N", "N", "N", "N", "B", "B", "B", "B", "B", "B", "N", "N", "N", "N", "N", "N", "B", "B", "B", "B", "B", "B", "N", "N", "N", "N", "N", "N", "B", "B", "B", "B", "B", "B", "N", "N", "N", "N", "N", "N", "B", "B", "B", "B", "B", "B", "N", "N", "N", "N", "N", "N", "Mo", "Mo", "Mo", "Mo", "Mo", "Mo", "Mo", "Mo", "Mo", "Mo", "Mo", "Mo", "Mo", "Mo", "Mo", "Mo", "Mo", "Mo", "Mo", "Mo", "Mo", "Mo", "Mo", "Mo", "Mo", "Mo", "Mo", "Mo", "Mo", "Mo", "Mo", "Mo"], "positions_angstrom": [[-3.825, -5.598, 5.712], [-3.825, -1.991, 5.712], [-6.375, -5.598, 5.712], [-1.275, -1.991, 5.712], [-3.825, -9.204, 5.712], [-6.375, -9.204, 5.712], [-5.1, -6.26, 5.5], [-5.1, -2.654, 5.5], [-2.55, -6.26, 5.5], [-2.55, -2.654, 5.5], [-5.1, -9.867, 5.5], [-2.55, -9.867, 5.5], [-5.1, -7.226, 6.72], [-5.1, -3.619, 6.72], [-2.55, -7.226, 6.72], [-2.55, -3.619, 6.72], [-2.55, -0.013, 6.72], [-5.1, -0.013, 6.72], [-3.825, -4.495, 6.745], [-3.825, -0.888, 6.745], [-1.275, -4.495, 6.745], [-1.275, -0.888, 6.745], [-3.825, -8.102, 6.745], [-6.375, -8.102, 6.745], [-3.825, -5.42, 8.065], [-3.825, -1.813, 8.065], [-6.376, -5.42, 8.065], [-1.275, -1.813, 8.065], [-3.825, -9.027, 8.065], [-6.376, -9.027, 8.065], [-5.1, -6.318, 8.053], [-5.1, -2.712, 8.053], [-2.55, -6.318, 8.053], [-2.55, -2.712, 8.053], [-5.1, -9.925, 8.053], [-2.55, -9.925, 8.053], [-5.101, -7.213, 9.327], [-5.101, -3.607, 9.327], [-2.55, -7.213, 9.327], [-2.55, -3.607, 9.327], [-2.55, 0.0, 9.327], [0.0, 0.0, 9.327], [-3.826, -4.508, 9.327], [-3.826, -0.902, 9.327], [-1.275, -4.508, 9.327], [-1.275, -0.902, 9.327], [-3.826, -8.115, 9.327], [-6.376, -8.115, 9.327], [-3.826, -5.419, 10.605], [-3.819, -1.808, 10.593], [-6.369, -5.418, 10.603], [-1.278, -1.809, 10.591], [-3.825, -9.021, 10.604], [-6.384, -9.019, 10.618], [-5.101, -6.321, 10.61], [-5.098, -2.699, 10.601], [-2.551, -6.31, 10.624], [-2.547, -2.71, 10.595], [-5.102, -9.916, 10.6], [-2.553, -9.922, 10.608], [-5.109, -7.247, 11.911], [-5.086, -3.595, 11.871], [-2.553, -7.22, 11.936], [-2.533, -3.62, 11.887], [-2.56, -0.012, 11.876], [-5.111, -0.024, 11.885], [-3.829, -4.475, 11.881], [-3.818, -0.895, 11.865], [-1.25, -4.488, 11.879], [-1.273, -0.904, 11.866], [-3.828, -8.115, 11.905], [-6.4, -8.116, 11.916], [-3.85, -5.413, 13.087], [-3.752, -1.85, 13.062], [-6.328, -5.438, 13.08], [-1.259, -1.867, 13.056], [-3.88, -9.124, 13.063], [-6.42, -9.103, 13.168], [-5.101, -6.332, 13.129], [-5.032, -2.647, 13.174], [-2.566, -6.208, 13.171], [-2.51, -2.68, 13.084], [-5.141, -9.928, 13.099], [-2.603, -9.967, 13.144], [-9.934, -13.206, 15.185], [-7.652, -11.888, 14.929], [-10.421, -10.568, 15.163], [-11.431, -17.326, 15.086], [-9.272, -15.946, 15.285], [-12.266, -14.599, 15.071], [-10.621, -20.044, 15.16], [-13.621, -18.623, 15.186], [-11.309, -12.571, 17.336], [-9.04, -11.206, 17.341], [-6.798, -9.888, 17.358], [-12.89, -16.607, 17.385], [-10.69, -15.274, 17.383], [-8.43, -13.885, 17.334], [-12.226, -19.314, 17.343], [-10.003, -18.003, 17.379], [-9.85, -13.239, 19.599], [-7.618, -11.887, 19.599], [-10.487, -10.534, 19.599], [-11.444, -17.297, 19.599], [-9.212, -15.944, 19.599], [-12.081, -14.592, 19.599], [-10.806, -20.002, 19.599], [-13.675, -18.649, 19.599], [-11.284, -12.563, 21.822], [-9.053, -11.21, 21.822], [-6.821, -9.858, 21.822], [-12.878, -16.62, 21.822], [-10.647, -15.268, 21.822], [-8.415, -13.916, 21.822], [-12.241, -19.325, 21.822], [-10.009, -17.973, 21.822]]}, "run_times": ["search of a film's placings with PET-MAD (116 atoms): 86 s on 16 vCPUs (AMD EPYC).", "r²SCAN+rVV10 relaxation of a slab, 5 runs (32 to 116 atoms): 62 to 377 s each on 16 vCPUs (Intel Xeon).", "r²SCAN+rVV10 levels of a slab (116 atoms): 99 s on 16 vCPUs (Intel Xeon)."]}